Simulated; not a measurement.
{"material": "amorphous SiO₂/largely crystalline HfO₂ with an oxide layer of 75% Hg and 25% Ta", "family": "dipole layers between amorphous silica and largely crystalline hafnia", "design": {"dopant": "Hg", "codopant": "Ta", "share": 25}, "added_cations_1e14_per_cm2": {"Hg": 5.44, "Ta": 1.81}, "method": "Learned potentials made this structure. NEP89 quenched the two films, and PET-MAD relaxed them, and then, with every mass set to 25 u, melted the middle of the stack at 5000 K, held it at 3200 K for 4.5 ps, cooled it to 1400 K in 9 ps and then to 100 K, and relaxed it. r²SCAN at 500 eV (PAW, Γ point, dipole correction) then relaxed it for up to 12 steps, towards 0.12 eV/Å. Atoms tagged 0 stayed where the potentials put them, and those tagged 2 moved as one body. The undoped stacks' and crystalline oxides' values were calculated beforehand in the DFT code, with the same PAW files. A threshold shift is the vacuum step of a blank, which is the same stack with a layer of HfO₂, less this stack's.", "check_against_measurements": "This method missed its check: for six elements, differences between mean shifts were 0.32 V off, where 0.25 was allowed and predicting no change gives 0.44. That supports a large change's direction, and not its size. The other quantities are unchecked. No measured shift was compared for Hg.", "limits": "There is no silicon channel, gate metal or fixed charge, and the layer was put at the interface by hand. The potentials have no explicit long-range electrostatics. PET-MAD's energies favour large dipoles more than r²SCAN's do, so it probably exaggerates differences between layers. The slab's free faces can set its gap. The melt's height is fixed by an assumed volume for each oxide, which the added thickness mostly repeats.", "note": "This is one small glass. Its step scatters from glass to glass by 0.6 to 1.2 V, depending on the layer, so only the mean of many is a prediction. A state's shares are as the DFT code divides it among the atoms, and another division would give other shares.", "zero_of_the_shifts": "The blank only adds HfO₂ to HfO₂, which should shift nothing, yet its vacuum step lies 0.26 ± 0.05 V from that of the stack with no layer, for an unknown cause. So the zero of these shifts is unsure by about that much, and those from the blank were mostly more negative than the measured ones.", "r2SCAN": {"vacuum_step_hafnia_less_silica_eV": -1.926, "slab_gap_eV": 2.634, "highest_filled_state_shares": {"Si": 0.01, "O": 0.95, "Hf": 0.03, "Hg": 0.01, "Ta": 0.0}, "lowest_empty_state_shares": {"Si": 0.02, "O": 0.5, "Hf": 0.05, "Hg": 0.44, "Ta": 0.0}, "threshold_shift_V": 0.453, "largest_force_left_eV_per_angstrom": 2.306, "dopants": {"Hg": {"effective_coordination_number": 1.69, "oxygen_bond_angstrom": 2.021, "share_of_its_oxygens_on_Si": 0.62, "share_of_its_oxygens_on_Hf": 0.25}, "Ta": {"effective_coordination_number": 5.32, "oxygen_bond_angstrom": 1.961, "share_of_its_oxygens_on_Si": 0.0, "share_of_its_oxygens_on_Hf": 0.92}}, "Si_O_Si_bridges": 44, "oxygens_on_one_Si": 8, "O_O_bonds": 1}, "structure_from_the_learned_potentials": {"cell_angstrom": [10.5, 10.5, 29.0], "elements": "Si Si O O O O O Si O O Si O O O Si O O O Si O O Si Si O O O O Si O O O O Si O Si O Si O Si O O O O O Si O Si Si Si O O Si Si O O O O O O Si O O O O O Si O Si Si O Si O O O O Hf O Hf Hf Hf O O O O O O Hf Hf Hf O O O Hf Hf Hf O O O O O Hf O O O O Hf Hf O O Hf O Hf O O O Hf Hf O O O Hf Hf O O Hf O Hf Hf O Hf O Hf O O O O O O O O O O O O O O Hg Hg O O O O Hg O O Hg Hg Hg Ta O O O Ta", "tags": "0001110101000000110010010001101100011110110111111000000001011011000101102221221221121121121221121121222211112222121212121211112221221111111122221111111111111111111", "positions_angstrom": [[7.484, 8.54, 6.082], [7.099, 0.85, 6.07], [1.597, 6.34, 5.739], [5.881, 0.805, 11.906], [5.53, 4.307, 11.833], [8.224, 8.059, 10.349], [4.735, 9.194, 8.748], [1.355, 7.983, 10.923], [6.748, 2.186, 5.204], [8.383, 0.077, 11.292], [2.865, 2.581, 6.207], [6.34, 3.605, 7.314], [8.898, 7.745, 6.128], [1.711, 3.65, 5.77], [1.023, 4.974, 6.381], [5.766, 0.5, 6.97], [2.902, 5.022, 12.105], [8.141, 4.846, 12.024], [5.43, 6.338, 5.845], [4.28, 2.982, 5.566], [7.337, 2.573, 10.765], [6.027, 9.98, 8.22], [9.657, 0.68, 7.9], [10.019, 4.529, 9.681], [5.428, 6.012, 7.46], [2.886, 7.628, 7.696], [1.308, 4.886, 7.983], [4.212, 5.089, 11.155], [1.157, 6.524, 10.227], [9.919, 5.189, 6.189], [6.636, 0.342, 9.43], [9.156, 4.218, 14.433], [6.574, 5.019, 8.097], [10.076, 2.051, 8.695], [5.82, 3.424, 5.773], [1.652, 2.94, 10.009], [7.098, 0.971, 10.856], [3.822, 2.013, 13.057], [1.787, 5.928, 12.932], [6.456, 7.503, 5.416], [3.934, 1.727, 10.299], [8.835, 6.775, 13.773], [7.07, 8.876, 7.63], [1.856, 7.509, 12.387], [7.016, 4.117, 11.129], [6.729, 4.854, 9.685], [9.226, 5.313, 13.238], [4.261, 1.095, 11.79], [9.123, 9.383, 10.43], [3.097, 2.569, 7.806], [2.08, 8.963, 5.61], [1.762, 10.338, 6.44], [2.645, 7.499, 6.092], [8.332, 1.097, 7.09], [2.472, 10.2, 7.884], [7.482, 9.965, 5.27], [10.321, 6.966, 8.14], [2.462, 8.735, 10.035], [4.007, 6.961, 5.402], [0.431, 5.729, 9.065], [3.512, 10.177, 11.93], [2.395, 1.121, 5.686], [9.442, 9.99, 8.954], [3.886, 4.287, 9.756], [0.201, 0.15, 6.77], [9.241, 6.435, 7.019], [7.943, 5.784, 7.71], [0.032, 2.973, 9.96], [3.154, 8.936, 8.618], [0.055, 8.934, 11.061], [3.14, 2.869, 9.421], [5.884, 4.93, 5.118], [5.614, 4.154, 21.866], [5.616, 7.655, 21.859], [8.141, 0.661, 22.06], [8.203, 6.053, 18.367], [8.138, 7.659, 22.057], [4.357, 0.654, 23.443], [2.607, 9.526, 18.361], [9.607, 4.157, 23.455], [2.887, 7.651, 22.05], [3.796, 0.508, 19.139], [8.088, 2.015, 15.875], [0.366, 0.667, 21.862], [1.647, 2.402, 20.245], [1.518, 5.994, 20.268], [4.358, 4.152, 23.449], [5.702, 0.771, 19.642], [9.109, 7.615, 15.642], [5.647, 2.406, 23.823], [6.784, 2.383, 20.268], [0.363, 4.155, 21.872], [9.607, 7.658, 23.444], [2.843, 6.0, 18.732], [10.403, 0.594, 19.69], [3.208, 2.4, 23.878], [6.355, 9.371, 20.208], [8.116, 9.281, 15.556], [0.399, 9.409, 23.806], [2.808, 9.346, 16.435], [1.775, 9.405, 22.339], [0.365, 7.653, 21.861], [2.891, 0.658, 22.053], [3.208, 9.402, 23.864], [6.93, 4.36, 18.032], [7.994, 0.307, 16.782], [5.908, 4.145, 19.682], [9.473, 0.311, 17.945], [8.457, 5.913, 23.877], [9.61, 0.658, 23.447], [5.618, 0.665, 21.864], [1.771, 2.405, 22.352], [8.008, 6.039, 16.275], [5.646, 9.406, 23.811], [4.461, 2.876, 19.178], [7.023, 5.907, 22.348], [0.109, 4.106, 19.623], [8.139, 4.158, 22.069], [1.615, 7.599, 18.107], [3.208, 5.907, 23.875], [0.046, 7.757, 19.662], [7.026, 9.409, 22.347], [2.261, 5.985, 14.435], [9.553, 5.904, 19.902], [2.377, 7.447, 15.897], [4.556, 5.754, 19.716], [4.356, 7.652, 23.438], [1.771, 5.902, 22.351], [8.46, 9.408, 23.875], [8.213, 3.945, 16.197], [0.397, 5.909, 23.823], [7.023, 2.408, 22.354], [9.524, 4.395, 17.774], [1.459, 0.778, 18.258], [1.493, 9.362, 20.135], [6.604, 7.446, 18.183], [6.94, 5.983, 20.231], [9.618, 2.437, 19.836], [6.248, 4.203, 15.319], [6.39, 0.494, 17.879], [8.459, 2.407, 23.882], [5.647, 5.906, 23.815], [0.399, 2.404, 23.826], [2.887, 4.154, 22.066], [0.508, 7.835, 15.446], [9.956, 2.44, 11.337], [5.068, 3.016, 14.238], [6.401, 7.436, 10.706], [0.288, 5.308, 12.676], [3.983, 8.137, 19.096], [3.438, 6.059, 16.88], [4.372, 7.801, 14.97], [1.763, 1.826, 15.205], [4.595, 6.653, 10.97], [9.459, 9.336, 20.122], [4.06, 8.953, 13.383], [0.405, 2.054, 13.089], [5.413, 6.074, 15.226], [2.741, 2.277, 18.567], [9.43, 7.578, 17.855], [1.909, 4.123, 18.444], [3.08, 2.25, 16.733], [5.656, 7.592, 19.72]]}, "structure_after_r2SCAN": {"cell_angstrom": [10.5, 10.5, 29.0], "elements": "Si Si O O O O O Si O O Si O O O Si O O O Si O O Si Si O O O O Si O O O O Si O Si O Si O Si O O O O O Si O Si Si Si O O Si Si O O O O O O Si O O O O O Si O Si Si O Si O O O O Hf O Hf Hf Hf O O O O O O Hf Hf Hf O O O Hf Hf Hf O O O O O Hf O O O O Hf Hf O O Hf O Hf O O O Hf Hf O O O Hf Hf O O Hf O Hf Hf O Hf O Hf O O O O O O O O O O O O O O Hg Hg O O O O Hg O O Hg Hg Hg Ta O O O Ta", "tags": "0001110101000000110010010001101100011110110111111000000001011011000101102221221221121121121221121121222211112222121212121211112221221111111122221111111111111111111", "positions_angstrom": [[7.484, 8.54, 6.082], [7.099, 0.85, 6.07], [1.597, 6.34, 5.739], [5.78, 0.654, 11.871], [5.474, 4.351, 11.839], [8.176, 8.069, 10.348], [4.735, 9.194, 8.748], [1.324, 7.972, 10.893], [6.748, 2.186, 5.204], [8.343, 0.048, 11.335], [2.865, 2.581, 6.207], [6.34, 3.605, 7.314], [8.898, 7.745, 6.128], [1.711, 3.65, 5.77], [1.023, 4.974, 6.381], [5.766, 0.5, 6.97], [2.87, 5.019, 12.091], [8.074, 4.792, 12.032], [5.43, 6.338, 5.845], [4.28, 2.982, 5.566], [7.211, 2.523, 10.87], [6.027, 9.98, 8.22], [9.657, 0.68, 7.9], [9.996, 4.534, 9.666], [5.428, 6.012, 7.46], [2.886, 7.628, 7.696], [1.308, 4.886, 7.983], [4.162, 5.094, 11.118], [1.158, 6.503, 10.218], [9.919, 5.189, 6.189], [6.647, 0.332, 9.426], [9.107, 4.103, 14.397], [6.574, 5.019, 8.097], [10.076, 2.051, 8.695], [5.82, 3.424, 5.773], [1.626, 2.935, 10.024], [7.039, 0.912, 10.88], [3.779, 2.033, 12.956], [1.693, 5.867, 12.855], [6.456, 7.503, 5.416], [3.876, 1.655, 10.255], [8.816, 6.682, 13.75], [7.07, 8.876, 7.63], [1.777, 7.467, 12.376], [6.944, 4.089, 11.133], [6.708, 4.814, 9.683], [9.18, 5.208, 13.197], [4.177, 1.033, 11.742], [9.089, 9.38, 10.425], [3.097, 2.569, 7.806], [2.08, 8.963, 5.61], [1.762, 10.338, 6.44], [2.645, 7.499, 6.092], [8.332, 1.097, 7.09], [2.472, 10.2, 7.884], [7.482, 9.965, 5.27], [10.321, 6.966, 8.14], [2.461, 8.718, 10.04], [4.007, 6.961, 5.402], [0.419, 5.721, 9.051], [3.376, 10.158, 11.971], [2.395, 1.121, 5.686], [9.412, 10.0, 8.964], [3.863, 4.247, 9.754], [0.201, 0.15, 6.77], [9.241, 6.435, 7.019], [7.943, 5.784, 7.71], [0.005, 2.983, 9.944], [3.154, 8.936, 8.618], [0.026, 8.924, 11.049], [3.104, 2.841, 9.412], [5.884, 4.93, 5.118], [5.463, 4.067, 21.772], [5.465, 7.567, 21.765], [7.991, 0.574, 21.966], [8.043, 6.006, 18.312], [7.988, 7.572, 21.963], [4.207, 0.567, 23.349], [2.472, 9.44, 18.26], [9.456, 4.069, 23.361], [2.737, 7.564, 21.956], [3.582, 0.431, 19.107], [8.465, 1.811, 16.425], [0.216, 0.58, 21.767], [1.49, 2.219, 20.131], [1.379, 5.942, 20.12], [4.208, 4.065, 23.354], [5.507, 0.686, 19.574], [9.071, 7.516, 15.571], [5.496, 2.319, 23.729], [6.634, 2.261, 20.158], [0.212, 4.067, 21.778], [9.457, 7.57, 23.35], [2.784, 5.876, 18.617], [10.514, 0.75, 19.768], [3.057, 2.313, 23.783], [6.219, 9.301, 20.109], [8.104, 9.224, 15.568], [0.248, 9.322, 23.712], [2.742, 9.256, 16.355], [1.625, 9.318, 22.244], [0.214, 7.566, 21.767], [2.741, 0.57, 21.958], [3.058, 9.315, 23.77], [6.913, 4.272, 17.995], [7.829, 0.032, 16.998], [5.812, 4.036, 19.601], [8.967, -0.409, 18.671], [8.307, 5.825, 23.782], [9.46, 0.571, 23.352], [5.467, 0.577, 21.77], [1.621, 2.317, 22.257], [7.91, 5.974, 16.238], [5.496, 9.318, 23.716], [4.354, 2.788, 19.039], [6.873, 5.82, 22.254], [-0.004, 4.074, 19.497], [7.988, 4.07, 21.975], [1.535, 7.475, 18.001], [3.058, 5.82, 23.78], [0.049, 7.543, 19.493], [6.875, 9.322, 22.253], [2.07, 5.921, 14.391], [9.415, 5.837, 19.839], [2.356, 7.348, 15.812], [4.453, 5.656, 19.623], [4.205, 7.565, 23.344], [1.62, 5.814, 22.257], [8.309, 9.321, 23.781], [8.258, 3.861, 16.158], [0.247, 5.822, 23.728], [6.872, 2.321, 22.259], [9.551, 4.422, 17.664], [1.232, 0.685, 18.096], [1.329, 9.252, 20.044], [6.512, 7.428, 18.12], [6.81, 5.907, 20.133], [9.473, 2.404, 19.564], [6.275, 4.029, 15.28], [6.061, 0.374, 17.73], [8.309, 2.32, 23.788], [5.496, 5.819, 23.721], [0.248, 2.317, 23.731], [2.737, 4.066, 21.972], [0.468, 7.806, 15.385], [9.898, 2.448, 11.304], [5.026, 2.987, 14.129], [6.385, 7.367, 10.721], [0.214, 5.229, 12.598], [3.86, 8.053, 18.983], [3.396, 5.94, 16.79], [4.318, 7.625, 14.853], [1.726, 1.724, 15.046], [4.524, 6.657, 10.876], [9.312, 9.324, 19.899], [3.968, 8.816, 13.296], [0.19, 1.862, 13.058], [5.421, 5.92, 15.07], [2.643, 2.194, 18.424], [9.381, 7.494, 17.807], [1.844, 4.012, 18.385], [3.044, 2.047, 16.641], [5.521, 7.512, 19.652]]}, "run_times": ["melt and quench of 2 cells with the learned potential PET-MAD, 64 runs (163 atoms): 2,090 to 4,747 s each on 4 vCPUs (AMD EPYC, Intel Xeon).", "r²SCAN relaxation, 121 runs (163 atoms): 178 to 1,068 s each on 16 vCPUs (AMD EPYC, Intel Xeon).", "HSE06 single point, 3 runs (163 atoms): 569 to 988 s each on 16 vCPUs (AMD EPYC, Intel Xeon)."]}